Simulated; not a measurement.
{"formula": "C2H12N6O8S2Zn", "space_group": "I-42d", "property": "phonon spectrum", "method": {"name": "harmonic phonons by finite displacements in r²SCAN+rVV10", "program": "Our DFT code for the forces and phonopy 4.13 for the interpolation, with our own scripts for the force constants and sums", "known_error": "In our tests of r²SCAN, 11 of 136 crystals with a measured structure had an imaginary mode, and in 7 crystals whose lowest mode was at 20i to 73i cm⁻¹, VASP's lay within 9 cm⁻¹ of it."}, "notes": ["The force constants are from frozen waves at 4 distinct wavevectors, on a superlattice that is at least 18 Å across.", "The LO–TO splitting is from Born charges and ε∞ found by perturbation theory in our DFT code with r²SCAN.", "The optical frequencies at Γ are without the shift of the longitudinal modes.", "The zone's boundary is listed only where a wave doubles the cell.", "The dispersion's lines are in the reciprocal axes of the conventional cell, and run from Γ up to the wave that doubles the primitive cell. A point with * is interpolated, which is least sure for the lowest branches, and can make a real mode imaginary. At ζ = 0 the longitudinal modes have their shift for that direction. Only the lowest and the highest modes are listed, and … stands for the rest.", "A negative frequency is an imaginary one.", "Wavevectors q are in the reciprocal axes of the conventional cell.", "The remaining notes are on the crystal's structure and ground state.", "The gap in r²SCAN+rVV10 is typically 20 to 30% too narrow, by our tests."], "caution": "Some of these results are doubtful; see the notes after them.", "structure": {"cell": {"a": 9.433, "c": 14.039}, "sites": [["Zn", "4a", 0, 0, 0], ["C", "8d", 0.4871, 0.25, 0.125], ["O", "16e", 0.076, 0.6671, 0.1883], ["O", "16e", 0.1101, 0.1525, 0.1808], ["N", "8d", 0.628, 0.25, 0.125], ["N", "16e", 0.0829, 0.1781, 0.6916], ["H", "16e", 0.0285, 0.1356, 0.7467], ["H", "16e", 0.1897, 0.1802, 0.6937], ["H", "16e", 0.1821, 0.696, 0.5748], ["S", "8d", 0.0226, 0.25, 0.125]], "relaxed_in": "r²SCAN+rVV10", "starting_structure": "a calculated one from the Materials Project"}, "values": {"has_imaginary_modes": true, "most_imaginary_frequency_cm-1": -70, "most_imaginary_at": "Γ", "highest_frequency_cm-1": 3664, "optical_frequencies_at_gamma_cm-1": [-70, -25, -25, -23, 29, 42, 42, 58, 58, 58, 66, 66, 66, 68, 78, 80, 81, 81, 84, 95, 102, 102, 103, 106, 107, 109, 109, 115, 116, 121, 121, 122, 122, 123, 129, 135, 138, 142, 142, 146, 151, 151, 151, 151, 186, 219, 219, 274, 274, 307, 334, 369, 387, 387, 402, 409, 416, 417, 417, 417, 425, 425, 430, 430, 430, 489, 490, 490, 490, 502, 507, 508, 508, 509, 515, 520, 520, 522, 523, 533, 537, 537, 580, 584, 584, 586, 601, 603, 603, 613, 619, 646, 646, 671, 675, 683, 683, 699, 718, 721, 724, 724, 734, 738, 738, 739, 751, 971, 974, 974, 980, 988, 1005, 1005, 1025, 1029, 1030, 1030, 1033, 1033, 1044, 1044, 1112, 1114, 1114, 1123, 1125, 1128, 1129, 1137, 1137, 1141, 1145, 1145, 1154, 1191, 1191, 1208, 1208, 1543, 1550, 1550, 1566, 1572, 1574, 1584, 1584, 1632, 1643, 1643, 1657, 1666, 1670, 1670, 1672, 1681, 1697, 1697, 1699, 3497, 3497, 3499, 3500, 3502, 3502, 3502, 3506, 3532, 3532, 3533, 3548, 3637, 3638, 3638, 3640, 3645, 3645, 3647, 3647, 3650, 3654, 3654, 3656], "highest_longitudinal_frequency_at_gamma_cm-1": 3664, "frequencies_at_zone_boundary_cm-1": {"q = (1/2, 0, 1/2)": [-53, -46, -14, 4, 30, 34, 35, 38, 46, 54, 61, 62, 64, 64, 69, 70, 81, 82, 82, 86, 89, 92, 93, 101, 101, 104, 105, 106, 113, 115, 115, 117, 118, 121, 122, 126, 129, 129, 131, 133, 137, 141, 144, 146, 147, 151, 163, 192, 199, 221, 284, 306, 310, 327, 370, 377, 386, 396, 400, 412, 414, 416, 420, 425, 429, 429, 435, 462, 486, 487, 490, 493, 493, 505, 506, 508, 508, 511, 515, 517, 520, 525, 528, 535, 562, 582, 584, 584, 588, 590, 603, 610, 612, 614, 652, 673, 678, 679, 682, 683, 689, 708, 722, 730, 731, 731, 732, 738, 739, 747, 972, 974, 976, 977, 993, 1002, 1026, 1028, 1030, 1031, 1031, 1034, 1037, 1044, 1067, 1081, 1113, 1118, 1118, 1122, 1131, 1132, 1137, 1141, 1143, 1150, 1150, 1156, 1190, 1201, 1210, 1224, 1546, 1551, 1553, 1558, 1574, 1576, 1576, 1581, 1635, 1644, 1649, 1652, 1669, 1670, 1672, 1677, 1682, 1694, 1704, 1712, 3496, 3498, 3499, 3502, 3503, 3503, 3505, 3506, 3533, 3534, 3538, 3543, 3637, 3638, 3638, 3639, 3646, 3646, 3646, 3646, 3651, 3653, 3658, 3661], "q = (1/2, 1/2, 0)": [-48, -48, -22, -22, 33, 33, 48, 48, 53, 53, 60, 60, 62, 62, 67, 67, 80, 80, 87, 87, 89, 89, 101, 101, 102, 102, 109, 109, 110, 110, 114, 114, 120, 120, 123, 123, 129, 129, 136, 136, 136, 136, 144, 144, 150, 150, 183, 183, 204, 204, 292, 292, 330, 330, 359, 359, 395, 395, 400, 400, 418, 418, 422, 422, 429, 429, 470, 470, 476, 476, 489, 489, 491, 491, 508, 508, 509, 509, 516, 516, 522, 522, 545, 545, 564, 564, 585, 585, 586, 586, 608, 608, 611, 611, 668, 668, 678, 678, 684, 684, 698, 698, 725, 725, 729, 729, 735, 735, 744, 744, 973, 973, 976, 976, 993, 993, 1029, 1029, 1032, 1032, 1033, 1033, 1051, 1051, 1062, 1062, 1113, 1113, 1121, 1121, 1132, 1132, 1142, 1142, 1149, 1149, 1152, 1152, 1202, 1202, 1210, 1210, 1548, 1548, 1556, 1556, 1576, 1576, 1577, 1577, 1638, 1638, 1650, 1650, 1673, 1673, 1676, 1676, 1686, 1686, 1709, 1709, 3497, 3497, 3500, 3500, 3504, 3504, 3506, 3506, 3534, 3534, 3540, 3540, 3638, 3638, 3639, 3639, 3645, 3645, 3647, 3647, 3650, 3650, 3661, 3661], "q = (0, 0, 1)": [-47, -47, 11, 11, 41, 41, 49, 49, 55, 55, 62, 62, 63, 63, 81, 81, 82, 82, 86, 86, 99, 99, 99, 99, 103, 103, 107, 107, 111, 111, 113, 113, 116, 116, 124, 124, 126, 126, 129, 129, 138, 138, 146, 146, 150, 150, 165, 165, 220, 220, 318, 318, 328, 328, 336, 336, 396, 396, 400, 400, 414, 414, 425, 425, 432, 432, 435, 435, 491, 491, 492, 492, 502, 502, 506, 506, 515, 515, 520, 520, 522, 522, 530, 530, 569, 569, 585, 585, 589, 589, 602, 602, 616, 616, 665, 665, 673, 673, 685, 685, 704, 704, 721, 721, 730, 730, 734, 734, 746, 746, 974, 974, 976, 976, 1000, 1000, 1028, 1028, 1031, 1031, 1032, 1032, 1048, 1048, 1069, 1069, 1118, 1118, 1124, 1124, 1130, 1130, 1130, 1130, 1149, 1149, 1154, 1154, 1188, 1188, 1224, 1224, 1552, 1552, 1554, 1554, 1574, 1574, 1575, 1575, 1643, 1643, 1653, 1653, 1669, 1669, 1669, 1669, 1698, 1698, 1702, 1702, 3496, 3496, 3502, 3502, 3503, 3503, 3508, 3508, 3535, 3535, 3538, 3538, 3638, 3638, 3639, 3639, 3646, 3646, 3647, 3647, 3651, 3651, 3659, 3659]}, "dispersion_cm-1": {"(ζ, 0, 0)": {"ζ = 0": [-70, -25, -23, -14, 0, 0, 0, 29, 42, 43, 58, 58, 58, 66, 66, 67, 68, 78, "…", 3647, 3650, 3654, 3656, 3664], "ζ = 1/2*": [-58, -40, -16, 16, 29, 32, 38, 41, 46, 53, 55, 60, 61, 67, 69, "…", 3648, 3649, 3653, 3657, 3663], "ζ = 1": [-47, -47, 11, 11, 41, 41, 49, 49, 55, 55, 62, 62, 63, 63, 81, 81, 82, 82, 86, 86, 99, 99, 99, 99, 103, 103, 107, 107, 111, 111, "…", 3639, 3639, 3646, 3646, 3647, 3647, 3651, 3651, 3659, 3659]}, "(ζ, ζ, 0)": {"ζ = 0": [-70, -25, -23, -14, 0, 0, 0, 29, 42, 43, 58, 58, 58, 66, 66, 67, 68, 78, "…", 3647, 3650, 3654, 3656, 3664], "ζ = 1/4*": [-64, -33, -23, -9, 24, 32, 37, 41, 44, 49, 54, 59, 61, 66, 66, "…", 3648, 3649, 3653, 3657, 3664], "ζ = 1/2": [-48, -48, -22, -22, 33, 33, 48, 48, 53, 53, 60, 60, 62, 62, 67, 67, 80, 80, 87, 87, 89, 89, 101, 101, 102, 102, 109, 109, 110, 110, "…", 3639, 3639, 3645, 3645, 3647, 3647, 3650, 3650, 3661, 3661]}, "(0, 0, ζ)": {"ζ = 0": [-70, -25, -25, -22, 0, 0, 0, 29, 42, 42, 58, 58, 58, 66, 66, 66, 68, 78, 80, 81, 81, 84, 95, "…", 3647, 3647, 3654, 3654, 3656, 3657], "ζ = 1/2*": [-54, -40, -40, 15, 33, 33, 36, 47, 47, 54, 57, 64, 64, 66, 67, 70, 70, 77, 85, 85, 88, "…", 3646, 3646, 3653, 3653, 3657, 3658], "ζ = 1": [-47, -47, 11, 11, 41, 41, 49, 49, 55, 55, 62, 62, 63, 63, 81, 81, 82, 82, 86, 86, 99, 99, 99, 99, 103, 103, 107, 107, 111, 111, "…", 3639, 3639, 3646, 3646, 3647, 3647, 3651, 3651, 3659, 3659]}}, "density_of_states": {"bin_width_cm-1": 200, "percent_of_modes": [24, 5, 17, 11, 3, 13, 1, 4, 6, 0, 0, 0, 0, 0, 0, 0, 0, 6, 6], "percent_imaginary": 1.9}, "mean_frequency_cm-1": null, "zero_point_energy_meV_per_atom": null, "vibrational_entropy_J_per_K_mol_atoms": null, "isochoric_heat_capacity_J_per_K_mol_atoms": null}, "ground_state": {"method": "r²SCAN+rVV10", "program": "our DFT code", "energy_above_hull_meV_per_atom": 42, "magnetic_order": "none"}, "notes_on_the_results": {"notes": ["There are imaginary modes at 4 of the 4 wavevectors that were calculated. The lowest calculated mode is 70i cm⁻¹ at Γ. It has 46% of its kinetic energy on O, 30% on N and 18% on H. H moves furthest. So the crystal would distort at 0 K, unless zero-point motion prevents it. Heat can make such a structure stable, which harmonic phonons can't show.", "The sums over the modes don't count as values, since they need every mode to be real. With every imaginary mode, which is 1.9% of all, taken as a real one of the same size, the sums over the zone give a mean frequency of 1025 cm⁻¹, a zero-point energy of 190.6 meV per atom, and at 298 K an entropy of 15.3 and a heat capacity of 12.0 J/(K·mol of atoms). The lowest gap in the spectrum runs from 221 to 274 cm⁻¹."]}, "run_times": {"this_property": ["Our DFT code, r²SCAN+rVV10 single point, 216 runs: from 14 s (62 atoms, 32 k-points) to 87 s (124 atoms, 16 k-points) on 16 vCPUs, summing to 2.2 h.", "Our DFT code, r²SCAN DFPT permittivity and Born charges with their ground state (62 atoms, 16 k-points, further k-points of its own for the field's response): 35 s on 16 vCPUs (Intel Xeon).", "phonopy, phonon spectrum and thermal properties from given force constants (62 atoms): 73 s on 4 vCPUs (Intel Xeon).", "phonopy, phonon density of states from given force constants (62 atoms): 23 s on 4 vCPUs (Intel Xeon).", "phonopy, phonon dispersion from given force constants (62 atoms): 5 s on 4 vCPUs (Intel Xeon).", "Together these used 35 vCPU-hours."]}}